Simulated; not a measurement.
{"material": "amorphous Hf₆₄Si₂₂Al₁₄ oxide", "family": "amorphous high-κ oxides", "design": {"base": "Hf", "second": "Al", "second_percent": 14, "third": "Si", "third_percent": 22, "fourth": null, "fourth_percent": 0, "nitrogen": 0}, "nominal_atomic_percent": {"Al": 4.78, "Hf": 21.84, "O": 65.87, "Si": 7.51}, "method": "One cell of this glass, which learned potentials quenched from the melt and DFT then relaxed. One cell's values scatter about the glass's. Springs kept the hot anions from pairing. So fast a quench leaves more disorder than a real glass has, and the composition may really crystallise or unmix. VASP then calculated the cells in r²SCAN+rVV10 at one k-point, without spin. A cell counts as relaxed if no force is over 0.15 eV/Å. A learned potential proposes how the ions follow a strain or a field, and directions in which it slides are pinned. That can leave one cell's modulus a fifth too high. The moduli are Voigt's averages, an upper bound. Neighbours are counted within 1.32 times the cation's usual distance to its three nearest anions, and their means are over the cations. The mean bond length averages each kind of bond's median. The formation energy is from the elements' crystals and molecules, whose runs had their own cutoff and k-meshes, with no correction. The electrons' responses are plain r²SCAN's. The spectrum is of independent electrons on a finer mesh, with the empty bands raised by HSE06's shift. Tauc's line is fitted where α is 30,000 to 200,000 per cm, and no gap is given where it ends well below the cells' lowest transitions. The index is at 633 nm, from ε∞ in a finite field, with that spectrum's dispersion.", "check_against_measurements": {"summary": "Against measurements on dense films and bulk glasses of oxides and oxynitrides, this method's mean error, and its root-mean-square error in a change, were: density 1% low and 5% (45 cases); Young's modulus 18% low and 21% (29 cases); index 1% high and 3% (34 cases); dielectric constant κ 3% low and 37% (76 cases); Tauc gap 13% low and 23% (31 cases, and 1 with no value). Over amorphous materials of all sorts, they were 1% high and 2% for 50 bond lengths, and 1% high and 13% for 53 coordination numbers. No formation energy or thermal conductivity was compared.", "properties": {"density": {"bar": "met", "least_change_taken_as_resolved": "12%"}, "Young's modulus": {"bar": "missed, with an error in a change of 21% (23% among films), against a bar of 11% and 64% for predicting no change", "least_change_taken_as_resolved": "26%"}, "refractive index": {"bar": "missed, with an error in a change of 4.1% among films, against a bar of 3.5% and 19% for predicting no change", "least_change_taken_as_resolved": "7%"}, "dielectric constant κ": {"bar": "missed, with an error in a change of 37% (45% among films), against a bar of 15% and 90% for predicting no change", "least_change_taken_as_resolved": "57%"}, "Tauc gap": {"bar": "missed, with an error in a change of 23%, against a bar of 9% and 39% for predicting no change", "least_change_taken_as_resolved": "26%"}, "mean bond length": {"bar": "missed, with an error in a change of 2.7% among films, against a bar of 2% and 22% for predicting no change", "least_change_taken_as_resolved": "4%"}, "mean coordination number": {"bar": "missed, with an error in a change of 13% (15% among films), against a bar of 10% and 69% for predicting no change", "least_change_taken_as_resolved": "17%"}}}, "atoms_in_the_cell": {"Al": 6, "Hf": 22, "O": 67, "Si": 7}, "density_g_per_cm3": 7.174, "youngs_modulus_gpa": 150.644, "mean_coordination": 5.543, "mean_bond_length_angstrom": 1.992, "formation_energy_ev_per_atom": -3.489, "static_dielectric_constant": 13.354, "refractive_index": 1.92, "tauc_gap_ev": 5.766, "bulk_modulus_gpa": 120.679, "shear_modulus_gpa": 58.301, "electronic_dielectric_constant": 3.6, "hse06_gap_between_levels_at_gamma_ev": 5.622, "failures": [], "structure_from_the_learned_potential": {"cubic_cell_side_angstrom": 10.764, "positions_angstrom": {"Al": [[2.226, 0.013, 3.802], [8.043, 5.607, 7.121], [5.977, 7.831, 10.378], [3.193, 7.953, 5.024], [5.293, 5.943, 6.735], [3.166, 8.532, 9.121]], "Hf": [[4.662, 3.17, 4.902], [9.224, 9.368, 9.711], [9.401, 2.039, 0.93], [7.339, 10.415, 1.298], [6.381, 2.61, 7.64], [1.604, 2.695, 10.335], [9.814, 4.874, 3.098], [9.255, 8.783, 6.41], [1.36, 10.153, 0.774], [1.566, 6.267, 0.613], [10.352, 8.23, 2.682], [0.983, 10.593, 7.851], [10.041, 0.314, 4.163], [3.937, 4.054, 1.69], [8.474, 5.626, 10.46], [0.025, 6.715, 8.512], [4.255, 0.713, 9.885], [5.917, 8.754, 4.26], [0.711, 2.605, 5.73], [4.664, 0.927, 2.375], [6.133, 8.919, 7.337], [3.765, 0.299, 6.445]], "O": [[4.717, 7.667, 5.928], [3.076, 4.165, 3.637], [10.248, 3.68, 1.657], [1.935, 7.311, 9.564], [8.542, 4.515, 5.835], [1.226, 5.76, 7.302], [8.251, 8.557, 2.293], [6.42, 6.997, 3.384], [2.144, 4.303, 0.72], [0.406, 6.397, 2.291], [2.946, 10.734, 2.184], [8.366, 5.914, 1.694], [1.007, 1.302, 4.149], [6.113, 10.371, 3.068], [2.697, 9.534, 7.689], [5.347, 10.061, 5.783], [3.62, 2.157, 0.733], [9.459, 2.167, 5.043], [2.253, 8.159, 1.438], [6.482, 4.505, 7.568], [6.735, 6.89, 7.251], [4.929, 8.216, 8.961], [10.302, 10.697, 6.368], [3.865, 5.644, 7.687], [1.902, 1.237, 6.625], [10.673, 3.083, 7.384], [10.696, 8.726, 8.002], [8.059, 3.543, 10.623], [5.012, 8.135, 1.025], [3.046, 9.825, 10.337], [2.566, 9.609, 5.114], [10.48, 8.849, 0.749], [0.276, 10.487, 9.685], [10.33, 2.707, 9.822], [7.277, 9.036, 10.574], [6.72, 6.295, 10.203], [2.482, 4.005, 6.036], [4.013, 8.181, 3.435], [9.1, 7.369, 9.602], [4.555, 2.206, 6.731], [8.195, 3.735, 3.438], [6.742, 2.551, 5.448], [9.397, 6.843, 6.905], [10.756, 5.682, 10.319], [8.696, 0.34, 10.682], [2.241, 3.869, 8.824], [7.07, 1.829, 1.295], [9.83, 9.097, 4.486], [8.987, 0.614, 2.51], [5.137, 4.963, 5.288], [9.068, 4.823, 8.51], [3.732, 1.075, 4.399], [0.729, 9.932, 2.906], [3.548, 6.096, 1.674], [8.291, 2.254, 8.054], [5.831, 2.276, 9.643], [5.633, 4.136, 0.722], [2.216, 6.539, 4.799], [5.399, 0.079, 0.647], [0.667, 1.329, 0.938], [8.015, 9.497, 7.955], [0.583, 4.375, 4.458], [5.084, 0.04, 8.167], [9.124, 6.748, 3.821], [7.417, 8.748, 5.549], [2.409, 1.253, 9.213], [5.068, 2.812, 2.954]], "Si": [[2.111, 4.968, 4.663], [9.515, 3.201, 8.479], [3.765, 7.703, 1.894], [7.874, 7.021, 2.796], [8.158, 3.233, 4.962], [6.575, 2.951, 0.211], [2.506, 4.842, 7.603]]}}, "structure_relaxed_by_dft": {"cubic_cell_side_angstrom": 10.744, "positions_angstrom": {"Al": [[2.222, 0.018, 3.779], [8.044, 5.592, 7.099], [5.973, 7.81, 10.359], [3.198, 7.96, 5.034], [5.303, 5.927, 6.736], [3.167, 8.518, 9.096]], "Hf": [[4.644, 3.173, 4.886], [9.198, 9.349, 9.689], [9.371, 2.038, 0.948], [7.316, 10.391, 1.3], [6.359, 2.593, 7.619], [1.593, 2.687, 10.338], [9.798, 4.863, 3.105], [9.247, 8.762, 6.399], [1.349, 10.13, 0.769], [1.559, 6.252, 0.621], [10.319, 8.209, 2.678], [0.986, 10.592, 7.844], [10.022, 0.309, 4.161], [3.925, 4.063, 1.687], [8.473, 5.602, 10.438], [0.042, 6.707, 8.496], [4.239, 0.718, 9.865], [5.925, 8.745, 4.232], [0.72, 2.602, 5.707], [4.656, 0.944, 2.354], [6.121, 8.904, 7.308], [3.76, 0.31, 6.422]], "O": [[4.724, 7.656, 5.928], [3.065, 4.17, 3.629], [10.248, 3.682, 1.649], [1.937, 7.295, 9.544], [8.533, 4.514, 5.792], [1.221, 5.718, 7.283], [8.189, 8.544, 2.322], [6.388, 6.943, 3.405], [2.134, 4.301, 0.729], [0.407, 6.378, 2.302], [2.932, 10.722, 2.158], [8.37, 5.911, 1.69], [1.007, 1.305, 4.133], [6.092, 10.371, 3.058], [2.694, 9.52, 7.67], [5.334, 10.037, 5.748], [3.612, 2.155, 0.715], [9.444, 2.162, 5.025], [2.239, 8.149, 1.435], [6.483, 4.492, 7.551], [6.745, 6.879, 7.239], [4.929, 8.2, 8.943], [10.28, 10.684, 6.35], [3.865, 5.646, 7.68], [1.909, 1.237, 6.6], [10.663, 3.043, 7.372], [10.688, 8.721, 7.984], [8.043, 3.524, 10.614], [5.013, 8.123, 1.027], [3.04, 9.801, 10.313], [2.548, 9.605, 5.103], [10.432, 8.824, 0.756], [0.27, 10.464, 9.68], [10.306, 2.699, 9.812], [7.275, 9.008, 10.557], [6.717, 6.275, 10.178], [2.499, 3.993, 6.024], [4.005, 8.191, 3.436], [9.093, 7.348, 9.574], [4.537, 2.215, 6.716], [8.171, 3.709, 3.398], [6.729, 2.536, 5.436], [9.398, 6.825, 6.893], [10.737, 5.664, 10.3], [8.675, 0.346, 10.671], [2.263, 3.842, 8.82], [7.011, 1.82, 1.303], [9.811, 9.072, 4.477], [8.952, 0.608, 2.512], [5.131, 4.957, 5.285], [9.061, 4.802, 8.489], [3.723, 1.08, 4.376], [0.727, 9.904, 2.904], [3.541, 6.096, 1.683], [8.266, 2.24, 8.041], [5.811, 2.272, 9.62], [5.609, 4.146, 0.701], [2.221, 6.546, 4.799], [5.382, 0.064, 0.627], [0.654, 1.323, 0.951], [8.003, 9.473, 7.936], [0.587, 4.375, 4.459], [5.078, 0.051, 8.139], [9.098, 6.726, 3.826], [7.41, 8.727, 5.539], [2.374, 1.233, 9.192], [5.053, 2.826, 2.939]], "Si": [[2.109, 4.974, 4.663], [9.5, 3.18, 8.462], [3.757, 7.704, 1.896], [7.84, 6.989, 2.806], [8.138, 3.219, 4.934], [6.548, 2.95, 0.21], [2.516, 4.82, 7.598]]}}, "run_times": ["melt and quench on the learned potential PET-MAD-S 1.6, 3 runs (100 atoms): 4,158 to 5,139 s each on 4 vCPUs (Intel Xeon).", "r²SCAN+rVV10 relaxation in VASP, 6 runs (100 to 102 atoms): 270 to 1,164 s each on 16 vCPUs (AMD EPYC, Intel Xeon).", "r²SCAN response to a field in VASP, 4 runs (100 to 102 atoms): 669 to 1,671 s each on 16 vCPUs (AMD EPYC, Intel Xeon).", "r²SCAN+rVV10 force constants in VASP, 4 runs (100 to 102 atoms): 556 to 889 s each on 16 vCPUs (AMD EPYC).", "r²SCAN+rVV10 elastic constants in VASP, 6 runs (100 to 102 atoms): 739 to 1,478 s each on 16 vCPUs (AMD EPYC, Intel Xeon).", "HSE06 levels in VASP, 4 runs (100 to 102 atoms): 163 to 313 s each on 16 vCPUs (AMD EPYC, Intel Xeon).", "r²SCAN optical spectrum in VASP, 4 runs (100 to 102 atoms): 662 to 1,023 s each on 16 vCPUs (AMD EPYC, Intel Xeon).", "melt and quench on the learned potential PET-MAD-S 1.6 (with VASP's single points, to correct its pressure), 3 runs (100 to 102 atoms): 6,380 to 8,409 s each on 4 vCPUs (AMD EPYC)."]}